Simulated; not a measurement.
{"formula": "Y2IrSn", "space_group": "P4/mmm", "property": "Mössbauer parameters", "of": {"nucleus": "193Ir"}, "method": {"name": "r²SCAN", "program": "dft", "known_error": "These runs use's own PAW data, which differ from the ground state's."}, "notes": ["Spin–orbit coupling is left out, which can move the gradients at and beside Ir and Sn. In our tests it moved some heavy elements' by next to nothing, and Bi's in Bi₂Se₃ by over half."], "structure": {"cell": {"a": 3.409, "c": 8.046}, "sites": [["Y", "2g", 0, 0, 0.2128], ["Ir", "1c", 0.5, 0.5, 0], ["Sn", "1d", 0.5, 0.5, 0.5]], "relaxed_in": "r²SCAN", "starting_structure": "a calculated one from the Alexandria database"}, "values": {"sites": {"Ir": {"isomer_shift_mm_per_s": 1.52, "quadrupole_splitting_mm_per_s": 1.31, "Vzz_1e21_V_per_m2": 8.51, "asymmetry": 0, "Vzz_axis": "along c"}}}, "ground_state": {"method": "r²SCAN", "program": "dft", "energy_above_hull_meV_per_atom": 93, "magnetic_order": "none", "kind_of_order_is_decided_in_this_method": false}, "notes_on_the_results": {"notes": ["The parameters are for atoms at rest. Velocities are for the γ ray of 73 keV. The splitting has the sign of eQVzz, for the ground level's tabulated quadrupole moment Q of +751 mb (Stone, IAEA, INDC(NDS)-0833, 2021).", "By Löwdin's projections in the DFT code, Ir's d orbitals hold 8.14 electrons, and dxy + dx²−y² − (dxz + dyz)/2 − dz² is −0.14, with z along the axis of Vzz. These counts move charge from anions to cations, so they compare only between sites with like neighbours, and to about 0.03 electron. A positive imbalance makes Vzz more positive, but uneven p orbitals, which aren't counted, often outweigh it.", "The isomer shift is against Ir metal, from the density at the nucleus by a straight line that is fitted to the measured shifts of 7 sites. So few sites make the known error itself unsure, and five of them are complex ions, which we calculated in salts of our own choice.", "The remaining notes are on the crystal's structure and ground state.", "Another structure of this formula, one from Alexandria in space group P2_1/m, lies 85 meV per atom below the crystal."]}, "run_times": {"this_property": ["r²SCAN single point with electric field gradients (4 atoms, 10,580 k-points): 2.3 min on 4 vCPUs (Intel Xeon).", "r²SCAN single point with electric field gradients on a coarser k-mesh as a check (4 atoms, 4,046 k-points): 59 s on 4 vCPUs (Intel Xeon).", "r²SCAN single point (4 atoms, 2,250 k-points): 29 s on 4 vCPUs (Intel Xeon).", "Together these used 15 vCPU-minutes."]}}